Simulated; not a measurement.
{"formula": "C10H18CaO5", "space_group": "P-1", "property": "spin–orbit splittings at the band edges", "method": {"name": "r²SCAN with spin–orbit coupling", "program": "dft", "known_error": "In our tests on 11 semiconductors with no atom heavier than tellurium, r²SCAN's split-off energies were typically 5% under the measured ones (in Carrier and Wei, arXiv:cond-mat/0403409), while its gaps are usually too narrow, and its spin splittings have had only one test against measurement (Sakano et al., arXiv:1205.3005)."}, "notes": ["The bands, and so the gap, were made self-consistent with spin–orbit coupling, with no atom moved.", "The crystal has an inversion, which with time reversal keeps every level twofold, so no band's spins are split.", "Coordinates of k are in the reciprocal axes of the conventional cell.", "The remaining notes are on the crystal's structure and ground state.", "The gap in r²SCAN+rVV10 is typically 20 to 30% too narrow, by our tests."], "caution": "The crystal's structure or ground state is in some doubt; see the notes after the results.", "structure": {"cell": {"a": 5.872, "b": 6.712, "c": 15.573, "alpha": 71.84, "beta": 85.34, "gamma": 81.05}, "sites": [["Ca", "2i", 0.0998, 0.2734, 0.4488], ["H", "2i", -0.0437, 0.858, 0.2069], ["H", "2i", 0.0324, 0.759, 0.8929], ["H", "2i", -0.0077, 0.8116, 0.049], ["H", "2i", 0.0743, 0.7113, 0.7356], ["H", "2i", 0.2036, 0.5154, 0.9378], ["H", "2i", 0.1394, 0.618, 0.2493], ["H", "2i", 0.166, 0.569, 0.0937], ["H", "2i", 0.2379, 0.4653, 0.7813], ["H", "2i", 0.2368, 1.0496, 0.2554], ["H", "2i", 0.3165, 0.9425, 0.9411], ["H", "2i", 0.3617, 0.8879, 0.7862], ["H", "2i", 0.2743, 0.9981, 0.0963], ["H", "2i", 0.4206, 0.8096, 0.2929], ["H", "2i", 0.3688, 0.374, 0.5691], ["H", "2i", 0.5297, 0.643, 0.8305], ["H", "2i", 0.4885, 0.699, 0.9856], ["H", "2i", 0.4511, 0.7565, 0.1393], ["H", "2i", 0.4681, 0.7042, 0.5014], ["C", "2i", 0.1226, 0.8265, 0.3753], ["C", "2i", 0.2116, 0.6851, 0.9064], ["C", "2i", 0.1375, 0.7883, 0.218], ["C", "2i", 0.172, 0.7388, 0.062], ["C", "2i", 0.2511, 0.6345, 0.7513], ["C", "2i", 0.2391, 0.8785, 0.2827], ["C", "2i", 0.309, 0.7728, 0.9726], ["C", "2i", 0.3515, 0.7189, 0.8176], ["C", "2i", 0.2704, 0.8278, 0.1275], ["C", "2i", 0.3881, 0.6575, 0.6628], ["O", "2i", 0.0906, 0.6378, 0.4158], ["O", "2i", 0.0587, 0.9705, 0.4121], ["O", "2i", 0.2865, 0.6279, 0.5988], ["O", "2i", 0.4053, 0.2572, 0.5434], ["O", "2i", 0.4103, 0.3017, 0.3436]], "relaxed_in": "r²SCAN+rVV10", "starting_structure": "a measured one from the Crystallography Open Database"}, "values": {"r²SCAN_gap_without_the_coupling_eV": 5.7, "r²SCAN_gap_with_the_coupling_eV": 5.69, "valence_top_at": "zone-boundary point k = (0.5, 0.5, 0)", "conduction_bottom_at": "zone-boundary point k = (0.5, 0.5, 0.5)", "valence_spin_splitting_meV": 0, "valence_spin_splitting_coefficient_α_eV_Å": 0, "conduction_spin_splitting_meV": 0, "conduction_spin_splitting_coefficient_α_eV_Å": 0}, "ground_state": {"method": "r²SCAN+rVV10", "program": "dft", "energy_above_hull_meV_per_atom": 56, "magnetic_order": "none"}, "notes_on_the_results": {"notes": ["Without the coupling, neither edge is a threefold level that lies clear of the other bands, so no split-off energy is given.", "The remaining notes are on the crystal's structure and ground state.", "The crystal's relaxation moved far from the starting structure.", "Its volume ends 7% smaller than in the measured structure from which it began."]}, "run_times": {"this_property": ["r²SCAN single point, 2 runs (68 atoms): 20 s (18 k-points) and 22 s (72 k-points) on 16 vCPUs.", "r²SCAN single point with band energies, 2 runs (68 atoms, 18 k-points): 19 s (bands at 38 k-points) and 27 s (bands at 83 k-points) on 16 vCPUs (AMD EPYC).", "r²SCAN+SOC single point with band energies (68 atoms, 18 k-points, with a search for the band edges over many further k-points): 36 s on 16 vCPUs (AMD EPYC).", "Together these used 33 vCPU-minutes."]}}